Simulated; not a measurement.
{"formula": "Sr4SbPO", "space_group": "I4mm", "property": "lattice thermal conductivity", "of": {"temperature_K": 300}, "method": {"name": "the phonons' Boltzmann equation with three-phonon, four-phonon and isotope scattering, and wave-like tunnelling between branches, on forces from r²SCAN+rVV10", "program": "The DFT code, phono3py 4.13 and FourPhonon 1.3, with our own scripts for the force constants", "known_error": "In our test of r²SCAN near 300 K on 44 crystals that are bonded in three dimensions, it lay typically 13% above single crystals' measured values and 50% above polycrystals', and one in ten was off by a factor of 2."}, "notes": ["Sb and P are ordered here on sites with like surroundings, over which a real sample may mix them at random. The conductivity is the ordered model's. Scattering by disorder is left out, so the disordered alloy's may be several times lower, above all where it mixes unlike masses.", "The conductivity is a mean over directions, for the perfect lattice as it is at 0 K, whether or not that survives to this temperature.", "The force constants were fitted to the forces in 148 randomly displaced supercells, with Born charges found by perturbation theory with r²SCAN.", "The strongest bonds set the cubic forces' share, which says little of a loosely held atom.", "The carriers' medians are weighted by the heat that each mode carries, and that of the free path needn't be the product of the other two. These medians follow whichever modes still carry the heat, so more scattering can raise them.", "Branches are counted from the lowest at each wavevector.", "The phonons' mesh has 2,250 wavevectors, and a listed mode's share of the heat is that of all its equivalent wavevectors together. The modes nearest Γ also stand for the longer waves that the mesh misses, so their shares, and those of the lowest frequencies, depend on the mesh. The four-phonon rates are sampled at random, so the lifetime and share of a mode that is scattered mostly that way can be far off.", "Tunnelling between branches is in the conductivity, and is left out of the shares of the heat and of the medians.", "An element's sites are numbered in the order in which the structure lists them.", "Wavevectors q are in the reciprocal axes of the conventional cell.", "The values leave out spin–orbit coupling.", "The remaining notes are on the crystal's structure and ground state.", "The gap in r²SCAN+rVV10 is typically 20 to 30% too narrow, by our tests.", "With spin–orbit coupling a gap in r²SCAN+rVV10 is usually too narrow, so it needn't be nearer the real one than the gap without."], "structure": {"cell": {"a": 4.847, "c": 16.954}, "sites": [["Sr", "2a", 0, 0, 0], ["Sr", "2a", 0, 0, 0.3536], ["Sr", "4b", 0, 0.5, 0.1599], ["Sb", "2a", 0, 0, 0.8045], ["P", "2a", 0, 0, 0.5336], ["O", "2a", 0, 0, 0.1452]], "relaxed_in": "r²SCAN+rVV10", "starting_structure": "a calculated one from the Open Quantum Materials Database"}, "values": {"conductivity_W_per_m_K": 1.7, "conductivity_by_axis_W_per_m_K": {"a": 1.9, "b": 1.9, "c": 1.3}, "isotopically_pure_conductivity_W_per_m_K": 1.7, "conductivity_in_100_nm_grains_W_per_m_K": 1.2, "conductivity_by_axis_within_one_100_nm_grain_W_per_m_K": {"a": 1.4, "b": 1.4, "c": 0.79}, "frequency_below_which_heat_is_carried_in_100_nm_grains_cm-1": {"50%": 66, "90%": 299}, "percent_of_heat_by_the_lowest_three_branches_in_100_nm_grains": 51, "lattice_thermal_diffusivity_mm2_per_s": 1.2, "isochoric_heat_capacity_MJ_per_m3_K": 1.37, "heat_carriers": {"median_free_path_nm": 25, "median_speed_km_per_s": 2.5, "median_lifetime_ps": 7.5, "percent_of_heat_capacity_that_carries_half_the_heat": 0.68}, "frequency_below_which_heat_is_carried_cm-1": {"50%": 39, "90%": 208}, "percent_of_heat_by_frequency_cm-1": {"0 to 50": 58, "50 to 100": 20, "100 to 150": 7, "150 to 200": 5, "200 to 250": 3, "250 to 300": 1, "300 to 350": 1, "350 to 400": 4, "over 400": 2}, "percent_of_heat_by_branch": {"1": 20, "2": 18, "3": 27, "4": 4, "5": 5, "6": 1, "7 to 21": 25}, "modes_that_carry_the_most_heat": [{"branch": 3, "at": "q = (1/15, 0, 1/5)", "equivalent_wavevectors": 8, "frequency_cm-1": 27, "speed_km_per_s": 4.4, "lifetime_ps": 31, "percent_of_heat": 4.4}, {"branch": 3, "at": "q = (1/15, 0, 0)", "equivalent_wavevectors": 4, "frequency_cm-1": 21, "speed_km_per_s": 4.5, "lifetime_ps": 39, "percent_of_heat": 3.8}, {"branch": 1, "at": "q = (1/15, 0, 0)", "equivalent_wavevectors": 4, "frequency_cm-1": 12, "speed_km_per_s": 2.6, "lifetime_ps": 110, "percent_of_heat": 3.7}, {"branch": 3, "at": "q = (0, 0, 1/5)", "equivalent_wavevectors": 2, "frequency_cm-1": 17, "speed_km_per_s": 4.4, "lifetime_ps": 97, "percent_of_heat": 3.5}, {"branch": 1, "at": "q = (1/15, 0, 1/5)", "equivalent_wavevectors": 8, "frequency_cm-1": 16, "speed_km_per_s": 2.6, "lifetime_ps": 52, "percent_of_heat": 2.6}, {"branch": 2, "at": "q = (1/15, 0, 1/5)", "equivalent_wavevectors": 8, "frequency_cm-1": 16, "speed_km_per_s": 2.6, "lifetime_ps": 39, "percent_of_heat": 2.0}, {"branch": 2, "at": "q = (0, 0, 1/5)", "equivalent_wavevectors": 2, "frequency_cm-1": 10, "speed_km_per_s": 2.5, "lifetime_ps": 160, "percent_of_heat": 1.9}, {"branch": 1, "at": "q = (0, 0, 1/5)", "equivalent_wavevectors": 2, "frequency_cm-1": 10, "speed_km_per_s": 2.5, "lifetime_ps": 160, "percent_of_heat": 1.9}], "heat_capacity_weighted_anharmonic_linewidth_percent_of_frequency": 3.7, "that_linewidth_without_four_phonon_scattering_percent": 2.4, "cubic_forces_at_classical_thermal_displacements_percent_of_harmonic": 17, "four_phonon_percent_of_heat_carrying_phonons_scattering": 19, "tunnelling_percent_of_conductivity": 8}, "ground_state": {"method": "r²SCAN+rVV10", "program": "dft", "energy_above_hull_meV_per_atom": 2, "magnetic_order": "none"}, "notes_on_the_results": {"notes": ["The conductivity would be 28% higher without four-phonon scattering, and 1% lower in the relaxation-time approximation.", "Our own correction for the longest sound waves, which phono3py's mesh samples poorly, gives 11% of the conductivity.", "The grains' walls are taken to scatter every phonon. The conductivity in grains includes 0.14 W/(m K) of tunnelling, which was calculated again with the walls' scattering added to the modes' widths. The values by axis within one grain include tunnelling.", "Tunnelling isn't calculated again for the mean values without four-phonon scattering and with one isotope of each element, but is held at 0.14 W/(m K).", "By the fitted force constants, the lowest optical mode at Γ is 64 cm⁻¹, moving the atoms mostly perpendicular to c, with 84% of its kinetic energy on Sr (73% on Sr1 and 10% on Sr3) and 13% on Sb; and the lowest mode of the waves that double the cell, at q = (1/2, 1/2, 0), is 30 cm⁻¹, with 98% of its kinetic energy on Sr (62% on Sr1 and 25% on Sr3). Under 40 cm⁻¹ the fit can be off by tens of cm⁻¹, and can hide a weak instability. A mode can be low because its atoms are heavy, so these shares needn't show which atom is held most loosely.", "A separate calculation of its harmonic spectrum, by frozen waves, found no imaginary mode at its own wavevectors."]}, "run_times": {"this_property": ["Drawing of randomly displaced supercells: 1 s on 4 vCPUs (AMD EPYC).", "r²SCAN+rVV10 single point, 84 runs: from 7 s (21 atoms, 16 k-points) to 31 s (35 atoms, 3×3×3 k-mesh) on 16 vCPUs, summing to 16 min.", "r²SCAN+rVV10 single point, 68 runs: from 16 s (21 atoms, 12 k-points) to 30 s (28 atoms, 2×2×2 k-mesh) on 4 vCPUs (AMD EPYC), summing to 24 min.", "r²SCAN DFPT permittivity and Born charges with their ground state (7 atoms, 72 k-points, 576-point k-mesh for the density and further k-points of its own for the field's response): 2.8 min on 4 vCPUs (AMD EPYC).", "phono3py and FourPhonon, phonon Boltzmann transport with three-phonon scattering and randomly sampled four-phonon processes, after a fit of force constants to given forces (7 atoms, 2,250 three-phonon q-points): 3.6 min on 16 vCPUs (Intel Xeon).", "Together these used 6.9 vCPU-hours."]}}